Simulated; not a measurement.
{"formula": "LaSbO", "space_group": "C2/m", "property": "electric field gradients and quadrupole couplings", "method": {"name": "r²SCAN", "program": "dft", "known_error": "These runs use's own PAW data, which differ from the ground state's."}, "notes": ["The gradients are for atoms at rest. Vzz is the tensor's principal value of largest size. A coupling is the size of eQVzz/h, for the isotope's tabulated quadrupole moment Q (Stone, IAEA, INDC(NDS)-0833, 2021).", "Spin–orbit coupling is left out, which can move the gradients at and beside Sb. In our tests it moved some heavy elements' by next to nothing, and Bi's in Bi₂Se₃ by over half."], "caution": "Some of these results are doubtful; see the notes after them.", "structure": {"cell": {"a": 6.008, "b": 5.99, "c": 7.946, "beta": 91.96}, "sites": [["La", "4i", 0.244, 0, 0.8568], ["Sb", "4i", 0.2685, 0, 0.4447], ["O", "4g", 0, 0.2497, 0]], "relaxed_in": "r²SCAN", "starting_structure": "a calculated one from the Alexandria database"}, "values": {"sites": {"La": {"Vzz_1e21_V_per_m2": 2.28, "asymmetry": 0.02, "isotope": "139La", "quadrupole_coupling_size_MHz": 11.3, "highest_NQR_line_MHz": 2.43}, "Sb": {"Vzz_1e21_V_per_m2": -37.7, "asymmetry": 0.04, "Vzz_axis": "at 82° to its shortest bond (to Sb)", "isotope": "121Sb", "quadrupole_coupling_size_MHz": 496, "highest_NQR_line_MHz": 149}, "O": {"Vzz_1e21_V_per_m2": -0.09, "asymmetry": 0.81, "isotope": "17O", "quadrupole_coupling_size_MHz": 0.054, "highest_NQR_line_MHz": 0.015}}}, "ground_state": {"method": "r²SCAN", "program": "dft", "energy_above_hull_meV_per_atom": 7, "magnetic_order": "none"}, "notes_on_the_results": {"notes": ["By Löwdin's projections in the DFT code, Sb's p orbital along the axis of Vzz holds 1.42 electrons, and the two across it 1.03 each on average. These counts move charge from anions to cations, so they compare only between sites with like neighbours, and to about 0.03 electron. In our tests such counts followed large changes of a gradient, but not always those of about 10%.", "At La and O, a coarser mesh of k-points may change the gradient by up to a quarter, or by 0.04 × 10²¹ V/m² where it is small.", "Where the asymmetry is near 1, Vzz's sign and axis say little.", "The remaining notes are on the crystal's structure and ground state.", "The ground state's bands, in r²SCAN, touch or overlap only slightly, and that functional can close a real gap."]}, "run_times": {"this_property": ["r²SCAN single point with electric field gradients (6 atoms, 2,800 k-points): 2.3 min on 4 vCPUs (Intel Xeon).", "r²SCAN single point with electric field gradients on a coarser k-mesh as a check (6 atoms, 1,352 k-points): 38 s on 4 vCPUs (Intel Xeon).", "r²SCAN single point (6 atoms, 300 k-points): 17 s on 4 vCPUs (AMD EPYC).", "Together these used 13 vCPU-minutes."]}}